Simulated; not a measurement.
{"formula": "MoRu6Al5", "space_group": "Cmmm", "property": "relaxed structure and formation energy", "method": {"name": "r²SCAN", "program": "dft", "known_error": "On alloys and other crystals with few anions or none in our tests, it missed measured formation enthalpies by 0.05 eV per atom and volumes by 1.5% on average. Its competing phases and elements may have used any of our builds. Put on one zero, their energies agreed within 0.13 meV per atom in nine of ten, but about one magnetic run in fifty ended in another state."}, "notes": ["A learned potential took the relaxation's first steps, and DFT finished it. No distortion of lower symmetry was looked for, except any that an order of spins or orbitals brings, so the crystal may be unstable against one.", "The hull is built from a list of measured and predicted phases of these elements, in the same method. Most of those were relaxed by a learned potential and then loosely by DFT, which in a few left the potential's cell as it was.", "In our tests the cohesive energies of 22 transition metals missed by 0.4 eV per atom on average, and a compound carries its elements' errors in proportion.", "The states at the Fermi level are averaged over about 0.1 eV.", "A label such as Ru1 counts that element's sites, in the structure's order.", "The formation energy is relative to bcc Mo, hcp Ru and fcc Al."], "values": {"formation_energy_eV_per_atom": -0.664, "energy_above_hull_meV_per_atom": 0, "cohesive_energy_eV_per_atom": 5.78, "band_gap_eV": 0.0, "states_at_fermi_level_per_eV_per_atom": 0.54, "unenhanced_sommerfeld_coefficient_mJ_per_K2_per_mol_of_atoms": 1.26, "density_g_per_cm3": 8.57, "volume_Å3_per_atom": 13.52, "magnetic_order": "none", "dimensions_of_bonding": 3, "is_polar": false, "nearest_neighbours_Å": {"Ru–Al": 2.58, "Mo–Ru": 2.6}, "neighbours": {"Mo": "8 Ru (4 at 2.60 and 4 at 2.61 Å) and 6 Al at 3.01 Å", "Ru1": "6 Al (2 at 2.58, 2 at 2.60 and 2 at 2.62 Å), 2 Mo at 2.61 Å and 6 Ru (1 at 2.98, 4 at 3.00 and 1 at 3.03 Å)", "Ru2": "7 Al (2 at 2.59, 3 at 2.60 and 2 at 2.61 Å), 1 Mo at 2.60 Å and 6 Ru (1 at 2.99, 4 at 3.00 and 1 at 3.02 Å)", "Al1": "8 Ru (4 at 2.59 and 4 at 2.60 Å), 4 Al at 2.99 Å and 2 Mo at 3.01 Å", "Al2": "8 Ru (2 at 2.59, 4 at 2.61 and 2 at 2.62 Å), 4 Al (2 at 2.98 and 2 at 3.01 Å) and 2 Mo at 3.01 Å", "Al3": "8 Ru (2 at 2.58 and 6 at 2.60 Å) and 6 Al (2 at 2.99 and 4 at 3.01 Å)"}, "lowest_mixture_of_other_formulas": [{"formula": "MoRu4Al3", "space_group": "P4/mmm", "share_of_atoms": 0.667, "formation_energy_eV_per_atom": -0.634, "structure_is_from": "Alexandria"}, {"formula": "RuAl", "space_group": "Pm-3m", "share_of_atoms": 0.333, "formation_energy_eV_per_atom": -0.712, "structure_is_from": "the Materials Project"}], "energy_above_that_mixture_meV_per_atom": -4}, "structure": {"cell": {"a": 4.249, "b": 12.706, "c": 6.012}, "sites": [["Mo", "2a", 0, 0, 0], ["Ru", "4l", 0, 0.5, 0.2518], ["Ru", "8n", 0, 0.1665, 0.2513], ["Al", "2d", 0, 0, 0.5], ["Al", "4i", 0, 0.3322, 0], ["Al", "4j", 0, 0.3341, 0.5]], "relaxed_in": "r²SCAN", "before_relaxation": {"source": "a guess, made by putting other elements into a known structure and scaling its cell", "space_group": "Cmmm", "cell": {"a": 4.271, "b": 12.758, "c": 6.057}, "sites": [["Mo", "2a", 0, 0, 0], ["Ru", "4l", 0, 0.5, 0.2522], ["Ru", "8n", 0, 0.1669, 0.2513], ["Al", "2d", 0, 0, 0.5], ["Al", "4i", 0, 0.3324, 0], ["Al", "4j", 0, 0.3343, 0.5]]}}, "notes_on_the_results": {"notes": ["Another structure of this formula, one from Alexandria in space group Immm, lies 1 meV per atom above the crystal, which counts as a tie, and has nearly the same volume.", "No lower state came from starting with parallel spins."]}, "run_times": {"relaxation_and_ground_state": ["The learned potential PET-MAD, first guess at the structure, which DFT may not use (12 atoms): 10 s on 4 vCPUs (AMD EPYC).", "r²SCAN single point, 5 runs (12 atoms): from 8 s (192 k-points, light settings) to 18 s (540 k-points) on 4 vCPUs, summing to 62 s.", "r²SCAN relaxation (12 atoms, 216 k-points, 4 steps): 11 s on 16 vCPUs (Intel Xeon).", "r²SCAN single point with band energies (12 atoms, 270 k-points, bands at 220 k-points): 6 s on 16 vCPUs (AMD EPYC).", "Together these used 9.3 vCPU-minutes."]}}